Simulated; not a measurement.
{"formula": "KLiO", "space_group": "Cmce", "property": "infrared spectrum", "method": {"name": "r²SCAN, from the harmonic vibrations at Γ and the Born charges", "program": "dft", "known_error": "In our tests of r²SCAN on 200 measured infrared and Raman lines of 41 crystals, half of the frequencies were within 1.6% and nine in ten within 7%, soft ones worst, but no intensity was compared with a measurement."}, "notes": ["By symmetry, the optical modes are 5Ag + 4B1g + 4B2g + 5B3g, seen in Raman spectra alone; 5B1u + 5B2u + 2B3u, seen in infrared spectra alone; and 3Au, seen in neither.", "Only a few kinds of bond are examined in naming a mode's motion, so it may also stretch others.", "The lines are at their harmonic, transverse frequencies. Stability away from Γ wasn't calculated. Intensities are areas, averaged over directions and for a mole of the formula as it's written. A relative one has the largest as 100, and is null where symmetry forbids the line. Brackets give the direction of the field that is absorbed. Only the main shares of the kinetic energy are given.", "The remaining notes are on the crystal's structure and ground state.", "The gap in r²SCAN is typically 20 to 30% too narrow, by our tests."], "caution": "Some of these results are doubtful; see the notes after them.", "structure": {"cell": {"a": 8.586, "b": 6.357, "c": 6.392}, "sites": [["K", "8d", 0.1771, 0, 0], ["Li", "8f", 0, 0.1249, 0.3739], ["O", "8f", 0, 0.1699, 0.6668]], "relaxed_in": "r²SCAN", "starting_structure": "a calculated one from the Materials Project"}, "values": {"infrared_active_lines": 12, "strongest_line_cm-1": 592, "its_intensity_km_per_mol": 261, "total_intensity_km_per_mol": 1050, "highest_polar_longitudinal_frequency_cm-1": 694, "lines": [{"frequency_cm-1": 24, "symmetry": "B1g", "relative_intensity": null, "raman_active": true, "kinetic_energy": "K 49%, O 48%"}, {"frequency_cm-1": 96, "symmetry": "B1u (∥ c)", "relative_intensity": 1, "raman_active": false, "kinetic_energy": "K 97%"}, {"frequency_cm-1": 99, "symmetry": "Au", "relative_intensity": null, "raman_active": false, "kinetic_energy": "K 97%"}, {"frequency_cm-1": 104, "symmetry": "B2g", "relative_intensity": null, "raman_active": true, "kinetic_energy": "K 50%, O 46%"}, {"frequency_cm-1": 105, "symmetry": "B1g", "relative_intensity": null, "raman_active": true, "kinetic_energy": "K 52%, O 48%"}, {"frequency_cm-1": 118, "symmetry": "B2g", "relative_intensity": null, "raman_active": true, "kinetic_energy": "K 86%"}, {"frequency_cm-1": 132, "symmetry": "B1g", "relative_intensity": null, "raman_active": true, "kinetic_energy": "K 97%"}, {"frequency_cm-1": 148, "symmetry": "B3u (∥ a)", "relative_intensity": 60, "raman_active": false, "kinetic_energy": "O 62%, K 34%"}, {"frequency_cm-1": 158, "symmetry": "Au", "relative_intensity": null, "raman_active": false, "kinetic_energy": "O 96%"}, {"frequency_cm-1": 160, "symmetry": "B2u (∥ b)", "relative_intensity": 10, "raman_active": false, "kinetic_energy": "K 79%"}, {"frequency_cm-1": 161, "symmetry": "B2g", "relative_intensity": null, "raman_active": true, "kinetic_energy": "K 58%, O 39%"}, {"frequency_cm-1": 164, "symmetry": "B3g", "relative_intensity": null, "raman_active": true, "kinetic_energy": "K 98%"}, {"frequency_cm-1": 165, "symmetry": "B1u (∥ c)", "relative_intensity": 34, "raman_active": false, "kinetic_energy": "O 47%, K 39%"}, {"frequency_cm-1": 168, "symmetry": "B2u (∥ b)", "relative_intensity": 26, "raman_active": false, "kinetic_energy": "K 55%, O 35%"}, {"frequency_cm-1": 173, "symmetry": "Ag", "relative_intensity": null, "raman_active": true, "kinetic_energy": "K 98%"}, {"frequency_cm-1": 203, "symmetry": "Ag", "relative_intensity": null, "raman_active": true, "kinetic_energy": "O 89%"}, {"frequency_cm-1": 367, "symmetry": "B1u (∥ c)", "relative_intensity": 6, "raman_active": false, "kinetic_energy": "O 86%"}, {"frequency_cm-1": 370, "symmetry": "B2u (∥ b)", "relative_intensity": 6, "raman_active": false, "kinetic_energy": "O 85%"}, {"frequency_cm-1": 377, "symmetry": "Ag", "relative_intensity": null, "raman_active": true, "kinetic_energy": "O 83%, Li 17%"}, {"frequency_cm-1": 378, "symmetry": "B3g", "relative_intensity": null, "raman_active": true, "kinetic_energy": "O 99%"}, {"frequency_cm-1": 385, "symmetry": "B1g", "relative_intensity": null, "raman_active": true, "kinetic_energy": "Li 96%"}, {"frequency_cm-1": 402, "symmetry": "B2g", "relative_intensity": null, "raman_active": true, "kinetic_energy": "Li 90%"}, {"frequency_cm-1": 437, "symmetry": "Au", "relative_intensity": null, "raman_active": false, "kinetic_energy": "Li 96%"}, {"frequency_cm-1": 451, "symmetry": "B3u (∥ a)", "relative_intensity": 43, "raman_active": false, "kinetic_energy": "Li 85%"}, {"frequency_cm-1": 489, "symmetry": "B3g", "relative_intensity": null, "raman_active": true, "kinetic_energy": "O 85%", "motion": "stretches Li–O"}, {"frequency_cm-1": 499, "symmetry": "Ag", "relative_intensity": null, "raman_active": true, "kinetic_energy": "Li 89%", "motion": "stretches Li–O"}, {"frequency_cm-1": 502, "symmetry": "B3g", "relative_intensity": null, "raman_active": true, "kinetic_energy": "Li 96%", "motion": "stretches Li–O"}, {"frequency_cm-1": 547, "symmetry": "B1u (∥ c)", "relative_intensity": 7, "raman_active": false, "kinetic_energy": "Li 93%", "motion": "stretches Li–O"}, {"frequency_cm-1": 554, "symmetry": "B2u (∥ b)", "relative_intensity": 13, "raman_active": false, "kinetic_energy": "Li 91%", "motion": "stretches Li–O"}, {"frequency_cm-1": 592, "symmetry": "B1u (∥ c)", "relative_intensity": 100, "raman_active": false, "kinetic_energy": "Li 67%, O 33%", "motion": "stretches Li–O"}, {"frequency_cm-1": 593, "symmetry": "B2u (∥ b)", "relative_intensity": 95, "raman_active": false, "kinetic_energy": "Li 67%, O 33%", "motion": "stretches Li–O"}, {"frequency_cm-1": 674, "symmetry": "B3g", "relative_intensity": null, "raman_active": true, "kinetic_energy": "Li 86%", "motion": "stretches Li–O"}, {"frequency_cm-1": 677, "symmetry": "Ag", "relative_intensity": null, "raman_active": true, "kinetic_energy": "Li 83%, O 17%", "motion": "stretches Li–O"}]}, "ground_state": {"method": "r²SCAN", "program": "dft", "energy_above_hull_meV_per_atom": 8, "magnetic_order": "none"}, "notes_on_the_results": {"notes": ["The second strongest line, at 593 cm⁻¹, is 95% as strong as the strongest, so a small error could make them change places.", "The Born charges, as means over directions and each element's atoms, are 1.07 for K, 0.83 for Li and −1.90 for O.", "The lowest vibration at Γ, at 24 cm⁻¹, is too near zero to tell whether the crystal would distort."]}, "run_times": {"this_property": ["r²SCAN DFPT Γ-point phonons, permittivity and Born charges with their ground state (12 atoms, 60 k-points, further k-points of its own for the field's response): 21 s on 16 vCPUs (AMD EPYC)."]}}